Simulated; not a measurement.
{"formula": "HfO2", "space_group": "Pbca", "property": "core-level binding energy in X-ray photoemission", "of": {"line": "O 1s"}, "method": {"name": "HSE06 without the valence electrons' spin–orbit coupling, with a core electron taken out of one atom in a supercell of 96 atoms, and the valence electrons relaxed (ΔSCF)", "program": "dft", "known_error": "In our tests without moments, this calculation in HSE06 missed 25 measured lines of B to Ti by 0.45 eV on average, mostly on the low side."}, "notes": ["The hole leaves the supercell charged. The DFT code adds 0.43 eV for its periodic images, with the electrons' permittivity of 4.6 to 4.8 that it gives in r²SCAN.", "Counted from the valence band's top, an energy tells as much of that top as of the atom's charge, and a spectrum that is counted from the Fermi level would lie higher.", "The sites of O are numbered as the structure lists them, and a value without a site is the mean over its atoms.", "The energies are the calculation's own, with no measured line to set their scale. In the supercell, the DFT code's search for a lower state of the electrons was off. Satellites, vibrations and surfaces are left out.", "The remaining notes are on the crystal's structure and ground state.", "The measured crystal that matches it was made under high pressure, and may be only metastable at normal pressure.", "A real form can lie above another if it is made at high pressure or temperature. DFT can also misrank two forms, as r²SCAN puts rutile above anatase, and hcp Co above bcc.", "The gap in r²SCAN is typically 20 to 30% too narrow, by our tests."], "structure": {"cell": {"a": 5.063, "b": 10.012, "c": 5.23}, "sites": [["Hf", "8c", 0.2453, 0.1155, 0.0351], ["O", "8c", 0.0023, 0.0229, 0.7385], ["O", "8c", 0.1275, 0.7102, 0.3742]], "relaxed_in": "r²SCAN", "starting_structure": "a measured one from the Crystallography Open Database"}, "values": {"binding_energy_from_the_valence_band_top_eV": 526.5, "binding_energy_from_the_valence_band_top_by_site_eV": {"O1": 526.73, "O2": 526.27}, "counted_from": "the valence band's top"}, "ground_state": {"method": "r²SCAN", "program": "dft", "energy_above_hull_meV_per_atom": 15, "magnetic_order": "none"}, "notes_on_the_results": {"notes": ["The same calculation in plain r²SCAN gives a mean of 527.92 eV. Part of that difference is the core's own, and alike in all of the element's crystals.", "The remaining notes are on the crystal's structure and ground state.", "The crystal lies 15 meV per atom above another structure of this formula, a measured one (COD 1528988) in space group P2_1/c."]}, "run_times": {"this_property": ["HSE06 single point (24 atoms, 16 k-points): 22 s on 16 vCPUs (AMD EPYC).", "r²SCAN DFPT permittivity and Born charges with their ground state (24 atoms, 48 k-points, further k-points of its own for the field's response): 28 s on 16 vCPUs (AMD EPYC).", "pydefect, image-charge correction: 2 s on 4 vCPUs (AMD EPYC).", "HSE06 ΔSCF core-level binding energy from a ground state and a spin-polarised core-hole run, 2 runs (96 atoms, 4 k-points): 33 to 39 min each on 32 vCPUs (AMD EPYC).", "r²SCAN single point (24 atoms, 16 k-points): 11 s on 4 vCPUs (AMD EPYC).", "r²SCAN ΔSCF core-level binding energy from a ground state and a spin-polarised core-hole run, 2 runs (96 atoms, 4 k-points): 2.4 to 2.8 min each on 16 vCPUs (AMD EPYC).", "Together these used 40 vCPU-hours."]}}